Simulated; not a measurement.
{"formula": "La2Rh4AuGe3", "space_group": "P-4m2", "property": "Bader charges", "method": {"name": "r²SCAN, with Bader's analysis of the density", "program": "our DFT code", "known_error": "In our tests on over 100 crystals, our DFT code's and VASP's mean charges of an element differed by 0.01 e in the median, and by about 0.3 e at most, in perchlorates, where our DFT code's match a calculation with all the electrons."}, "notes": ["Sites are numbered by element in the order of the structure's list, and are given only where an element's atoms differ by 0.05 e or more.", "A Bader charge is not an oxidation state: in a salt it's usually smaller, and in an alloy it also counts how the atoms share the space.", "Our own script averages the atoms' charges, and gives any maximum of the density on a bond between two like atoms of a non-metal or metalloid to those atoms.", "Electrons between the atoms, as in an electride, count as an atom's unless the density has a maximum there.", "The values leave out spin–orbit coupling."], "values": {"mean_charges_e": {"La": 1.64, "Rh": -0.7, "Au": -0.6, "Ge": 0.04}, "charges_of_unlike_sites_e": {"Rh1": -0.64, "Rh2": -0.63, "Rh3": -0.77}, "mean_basin_volumes_Å3": {"La": 20.7, "Rh": 19.7, "Au": 20.8, "Ge": 16.4}}, "structure": {"cell": {"a": 4.243, "c": 10.559}, "sites": [["La", "2g", 0, 0.5, 0.2558], ["Rh", "1a", 0, 0, 0], ["Rh", "1b", 0.5, 0.5, 0], ["Rh", "2g", 0, 0.5, 0.6507], ["Au", "1c", 0.5, 0.5, 0.5], ["Ge", "1d", 0, 0, 0.5], ["Ge", "2g", 0, 0.5, 0.8794]], "relaxed_in": "r²SCAN", "starting_structure": "a calculated one from the Alexandria database"}, "ground_state": {"method": "r²SCAN", "program": "our DFT code", "energy_above_hull_meV_per_atom": 87, "magnetic_order": "none"}, "run_times": {"this_property": ["Our DFT code, r²SCAN single point with Bader charges (10 atoms, 486 k-points): 76 s on 4 vCPUs (Intel Xeon)."]}}